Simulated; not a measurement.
{"formula": "CoIr2Te6", "space_group": "C2/m", "property": "magnetic ordering temperature, exchange couplings and magnons", "method": {"name": "r²SCAN linear response, with a classical Monte Carlo", "program": "The DFT code and UppASD 6.0.2"}, "notes": ["The spins are turned slightly, with all the electrons free to relax, and the energy is mapped on E = −Σ J e·e over pairs of unit vectors, so a positive J favours parallel spins.", "The Curie–Weiss temperature is much rougher than an ordering temperature, and can have the wrong sign where couplings compete.", "A coupling's neighbours are the number of such pairs that an atom of its first site has, on average.", "The values leave out spin–orbit coupling.", "The remaining notes are on the crystal's structure and ground state.", "r²SCAN can give a metal moments that are too large, or that the real one lacks, and can choose the wrong order."], "caution": "Some of these results are doubtful; see the notes after them.", "structure": {"cell": {"a": 19.839, "b": 3.99, "c": 5.371, "beta": 90.3}, "sites": [["Co", "2a", 0, 0, 0], ["Ir", "4i", 0.3416, 0, 0.5115], ["Te", "4i", 0.1173, 0, 0.2055], ["Te", "4i", 0.2177, 0, 0.738], ["Te", "4i", 0.4574, 0, 0.2779]], "relaxed_in": "r²SCAN", "starting_structure": "a calculated one, made by putting other elements into a structure from the Materials Project or the Crystallography Open Database and relaxing it with the learned potential PET-OMat"}, "values": {"curie_temperature_K": null, "mean_field_temperature_K": 194, "curie_weiss_temperature_K": 194, "model_keeps_the_order": true, "magnon_bandwidth_meV": 256, "mean_spins_with_what_they_induce_μB": {"Co": 0.62}, "chief_couplings": [{"pair": "Co–Co", "distance_Å": 3.99, "neighbours": 2, "J_meV": 10.9}, {"pair": "Co–Co", "distance_Å": 5.37, "neighbours": 2, "J_meV": 2.1}, {"pair": "Co–Co", "distance_Å": 6.69, "neighbours": 4, "J_meV": 3.9}, {"pair": "Co–Co", "distance_Å": 7.98, "neighbours": 2, "J_meV": 5.6}, {"pair": "Co–Co", "distance_Å": 9.62, "neighbours": 4, "J_meV": -1.4}, {"pair": "Co–Co", "distance_Å": 10.12, "neighbours": 4, "J_meV": 0.6}]}, "ground_state": {"method": "r²SCAN", "program": "dft", "energy_above_hull_meV_per_atom": 12, "magnetic_order": "ferromagnetic", "kind_of_order_is_decided_in_this_method": false}, "notes_on_the_results": {"notes": ["In this calculation it is a metal.", "All of one atom's couplings add up to: Co +50.1 meV. The model fades them out between 12 and 24 Å, and each sum is of the faded ones, though the chief couplings are given whole.", "This order isn't quite stable in the model, but cooling it in UppASD finds nothing that is lower by a thousandth of its energy. But the DFT code, with all the couplings that its k-mesh gives and none faded out, warned that the order is unstable. So it is doubtful that the order holds, though the model keeps it.", "In a classical Monte Carlo (UppASD) it orders at 124 K, against 194 K in mean field. In two directions or three the order has next to no stiffness against a slow twist, since its couplings are weak there, or cancel. The Monte Carlo's figure then rests on what little holds the order together, and on the shape of the sample that was simulated, so it isn't given as a value. Whether and where the real crystal orders would also depend on quantum fluctuations and on the anisotropy, which is left out.", "The magnons are from linear spin-wave theory without anisotropy, and some spins twist almost freely, at least in one direction, so no stiffness is given for the long waves. The higher magnons would be broadened by the electrons' spin flips. The model holds these small moments at a fixed size, so its magnons may be far off.", "The response is on a k-mesh of 512 points, with a smearing of 0.1 eV.", "A metal's distant couplings converge slowly. In our test on 142 metals of up to 16 atoms, by the force theorem, a k-mesh 1.5 times as fine, with the couplings faded out by 36 Å, changed the mean-field temperature by a median 1%. It changed those stiffnesses and magnon speeds that we would give as values by a median 3%, and one in ten by over 14%, and it reversed the order's stability against small turns in 9 of the metals.", "The remaining notes are on the crystal's structure and ground state.", "The magnetic order is undecided, since the lowest states are too close to rank with confidence."]}, "run_times": {"this_property": ["r²SCAN single point (9 atoms, 80 k-points, spin-polarised, light settings): 17 s on 4 vCPUs (AMD EPYC).", "r²SCAN single point with exchange couplings (9 atoms, 512 k-points, spin-polarised): 8.9 min on 16 vCPUs (Intel Xeon).", "UppASD, classical Heisenberg Monte Carlo temperature scan with the model's ground state and spin waves (1 spin and 143 couplings per cell, supercells of some thousands of spins): 3.0 min on 2 vCPUs (AMD EPYC).", "Together these used 2.5 vCPU-hours."]}}